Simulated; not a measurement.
{"formula": "Ba2OS", "space_group": "Pnma", "property": "band gap under pressure", "method": {"name": "r²SCAN+rVV10, from cells of slightly less and more volume with the shape and atoms relaxed, at 0 K", "program": "dft", "known_error": "In our tests of r²SCAN on nine mostly stiff crystals without moments, the gap's dE/d ln V was on average 1.0 eV from the measured one and its dE/dP 7 meV per GPa, though a soft crystal's error per GPa can be many times that."}, "notes": ["The remaining notes are on the crystal's structure and ground state.", "The gap in r²SCAN+rVV10 is typically 20 to 30% too narrow, by our tests."], "caution": "Some of these results are doubtful; see the notes after them.", "values": {"gap_slope_with_pressure_meV_per_GPa": -14.8, "gap_slope_with_log_volume_eV": 0.6, "least_direct_gap_slope_with_log_volume_eV": null, "hydrostatic_bulk_modulus_GPa": 40.7}, "structure": {"cell": {"a": 6.467, "b": 4.361, "c": 16.866}, "sites": [["Ba", "4c", 0.1815, 0.25, 0.1858], ["Ba", "4c", 0.2589, 0.25, 0.9213], ["O", "4c", 0.2971, 0.25, 0.329], ["S", "4c", 0.2478, 0.25, 0.565]], "relaxed_in": "r²SCAN+rVV10", "starting_structure": "a calculated one from the Open Quantum Materials Database"}, "ground_state": {"method": "r²SCAN+rVV10", "program": "dft", "energy_above_hull_meV_per_atom": 129, "band_gap_eV": 2.42, "magnetic_order": "none"}, "notes_on_the_results": {"notes": ["With 2% less and more volume (steps of 0.02 in ln V), and the shape and atoms relaxed, the pressure changes by +0.85 and −0.78 GPa, which is a bulk modulus of 40.7 GPa. Each 1% of volume changes a by 0.59%, b by 0.32% and c by 0.08%.", "The r²SCAN+rVV10 gap changes by −14 meV when squeezed and by +10 meV when stretched, so dE/d ln V is 0.60 eV and dE/dP is −14.8 meV per GPa.", "The least direct gap changes by −41 meV when squeezed and by +4 meV when stretched. Those make no single slope. The squeezed side alone gives a dE/d ln V of 2.05 eV and the stretched side 0.21, and neither counts as a result.", "In this method a strain lowers the structure's energy, so it is mechanically unstable, and these results are for it with its symmetry kept.", "A slope of under 1 eV in the volume is within the method's error, so even its sign is unsure.", "The remaining notes are on the crystal's structure and ground state.", "Another structure of this formula, one built by analogy with a form of Ba₂OTe, in space group P4/nmm, lies 32 meV per atom below the crystal."]}, "run_times": {"this_property": ["r²SCAN+rVV10 relaxation in a fixed cell, 6 runs (16 atoms, 84 k-points): from 16 s (1 step) to 36 s (5 steps) on 16 vCPUs (Intel Xeon), summing to 2.5 min.", "r²SCAN+rVV10 single point with band energies, 3 runs (16 atoms, 24 k-points, bands at 35 k-points): 5 to 18 s each on 16 vCPUs, summing to 36 s.", "Together these used 49 vCPU-minutes."]}}